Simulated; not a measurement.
{"formula": "CsSnI3", "space_group": "Pnma", "property": "an insulator's gap by GW with its levels iterated, and r²SCAN's screening held", "method": {"name": "evGW₀, starting from the crystal as relaxed in r²SCAN+rVV10", "program": "VASP 6.6.1; our DFT code", "as_run": ["evGW₀, by VASP on top of our DFT code's G₀W₀, on the structure that r²SCAN+rVV10 relaxed in our DFT code, without spin–orbit coupling or phonons. The levels in G are iterated, while the orbitals and the screening stay r²SCAN's."], "by_quantity": ["band gap, least direct gap: evGW₀"], "in_general": "The quasiparticle levels are put back into the Green's function until they reproduce themselves, while the orbitals and the screening stay r²SCAN's. That suits s and p semiconductors, and fails where r²SCAN's bands are poor. Spin–orbit coupling and phonons are left out. On nine simple solids it missed measured gaps, with phonons' effect removed, by 0.1 eV on average and 0.4 at worst. Our DFT code calculates the first step and VASP the further cycles. Our own scripts extrapolate the first step in plane waves and k-points, add the cycles' change, and interpolate onto denser bands.", "caveats": ["Two forms have this group. This is the yellow one, and the black perovskite is calculated apart."]}, "notes": ["evGW₀, by VASP on top of our DFT code's G₀W₀, on the structure that r²SCAN+rVV10 relaxed in our DFT code, without spin–orbit coupling or phonons. The levels in G are iterated, while the orbitals and the screening stay r²SCAN's.", "Convergence: the first step is our DFT code's, extrapolated in its k-mesh and basis, with a remainder that is fitted to higher cutoffs in small cells. What the cycles add to it is VASP's, on 3 k-points with the screening cut off at 100 eV. The numerical error is about ±0.12 eV, its largest part from interpolating between the mesh's k-points."], "values": {"band_gap_by_evGW₀_in_eV": 3.53, "least_direct_gap_by_evGW₀_in_eV": 3.62}, "structure": {"cell": {"a": 10.393, "b": 4.711, "c": 17.707}, "sites": [["Cs", "4c", 0.0856, 0.25, 0.1694], ["Sn", "4c", 0.3442, 0.25, 0.9383], ["I", "4c", 0.204, 0.25, 0.791], ["I", "4c", 0.3349, 0.25, 0.4993], ["I", "4c", 0.4678, 0.25, 0.1183]], "relaxed_in": "r²SCAN+rVV10", "starting_structure": "a measured one from the Crystallography Open Database"}, "notes_on_the_results": {"notes": ["Band gap by evGW₀: 3.53 eV, indirect, from a point near k = (0, 0.17, 0) to the zone-boundary point k = (0.5, 0, 0). The least direct gap is 3.62 eV, at a point near k = (0.34, 0, 0). Here k is in the reciprocal axes of the conventional cell.", "Between the two edge states r²SCAN gives a gap of 2.33 eV, one step of GW from it gives 3.37 and evGW₀ gives 3.53.", "One step keeps only the share Z of the correction, 0.78 at the top and 0.80 at the bottom, and iterating the levels restores part of the rest.", "Spin–orbit coupling narrows r²SCAN's gap by 0.15 eV, which isn't included."], "on_the_method": {"caveats": ["The numerical error is about ±0.12 eV, its largest part from interpolating between the mesh's k-points."], "uncertainty_of_the_calculation": {"band gap": "0.12 eV"}}}, "run_times": {"this_calculation": ["Our DFT code, G₀W₀@r²SCAN quasiparticle energies with their ground state, 3 runs (20 atoms): from 42 s (2 k-points, 2,117 bands, 100 eV screening cutoff) to 86 s (2 k-points, 2,282 bands, 105 eV screening cutoff) on 16 vCPUs, summing to 3.2 min.", "Our DFT code, G₀W₀@r²SCAN quasiparticle energies with their ground state, 4 runs (20 atoms): from 81 s (8 k-points, 2,117 bands, 100 eV screening cutoff) to 9.0 min (2 k-points, 8,417 bands, 260 eV screening cutoff) on 60 vCPUs (AMD EPYC), summing to 20 min.", "Our DFT code, r²SCAN+rVV10 single point with band energies, 2 runs (20 atoms, 12 k-points): 17 s (bands at 1 k-point) and 24 s (bands at 2 k-points) on 4 vCPUs.", "Our DFT code, r²SCAN+rVV10 single point with band energies (20 atoms, 12 k-points, bands at 8 k-points): 17 s on 16 vCPUs (Intel Xeon).", "Our DFT code, r²SCAN single point, 2 runs (20 atoms): 14 s (12 k-points) and 76 s (48 k-points) on 4 vCPUs.", "Our DFT code, r²SCAN single point with band energies, 2 runs (20 atoms, 12 k-points): 13 s (bands at 19 k-points) and 70 s (bands at 37 k-points) on 16 vCPUs.", "Our DFT code, r²SCAN single point with band energies, 2 runs (20 atoms, 12 k-points): 26 s (bands at 5 k-points) and 30 s (bands at 7 k-points) on 4 vCPUs (Intel Xeon).", "Our DFT code, r²SCAN+SOC single point with band energies (20 atoms, 12 k-points, with a search for the band edges over many further k-points): 33 s on 16 vCPUs (AMD EPYC)."]}}